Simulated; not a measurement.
{"formula": "V3Ge", "space_group": "Pm-3n", "property": "the thermal expansion, the Grüneisen parameter, and the volume and bulk modulus when warm", "method": {"name": "quasi-harmonic phonons, starting from the crystal as relaxed in r²SCAN", "program": "The DFT code; the learned potential PET-OMAD; the learned potential PET-MAD; the learned potential PET-OMat", "settings": {"functional": "PBEsol", "axes": false}, "run_in": "PBEsol", "by_quantity": ["bulk modulus: PBEsol, Reuss's bound at 300 K, on the crystal relaxed again in that", "Grüneisen parameter, linear thermal expansion: PBEsol, quasi-harmonic to first order, at 300 K, on the crystal relaxed again in that", "heat capacity: PBEsol, quasi-harmonic to first order, at constant pressure, with the electrons' part, if any, at 300 K, on the crystal relaxed again in that", "mean linear thermal expansion: PBEsol, quasi-harmonic to first order, on the crystal relaxed again in that"], "in_general": "Phonons at a few wavevectors are calculated with the crystal pulled and pushed, after relaxing it in the chosen functional. Grüneisen's relation gives the expansion, at the volume of 0 K. Further anharmonicity and magnetic disorder are left out. For 50 simple crystals at 300 K, PBEsol and r²SCAN were typically 5–10% off measurement, and one time in ten a quarter off (Adachi, 2009; Corruccini and Gniewek, 1961; others). The DFT code gives the forces and stresses. Our own scripts take the compliance and the phonons by finite differences, and sum over the modes. Learned potentials, on structures that they relaxed, usually guide the choice of wavevectors and swelling.", "caveats": ["Learned potentials only chose its wavevectors and screened its stability.", "This first-order formula was chosen here over the full quasi-harmonic one because it matched measured expansions better, and this crystal may have been among those compared."]}, "caution": "Some of these results are doubtful; see the notes after them.", "structure": {"cell": {"a": 4.735}, "sites": [["V", "6c", 0.25, 0, 0.5], ["Ge", "2a", 0, 0, 0]], "relaxed_in": "r²SCAN", "starting_structure": "a measured one from the Crystallography Open Database"}, "values": {"mean_linear_thermal_expansion_at_300_K_by_PBEsol_in_10⁻⁶/K": 7.8, "mean_linear_thermal_expansion_from_300_to_1000_K_by_PBEsol_in_10⁻⁶/K": 8.4, "mean_Grüneisen_parameter_at_300_K_by_PBEsol": 1.54, "thermal_pressure_coefficient_at_300_K_by_PBEsol_in_MPa/K": 4.66, "Reuss_bulk_modulus_at_300_K_by_PBEsol_in_GPa": "194.8 (and 200.6 at 0 K without vibrations)", "heat_capacity_at_constant_pressure_at_300_K_by_PBEsol_in_J/(K·mol_of_atoms)": 24.1, "volume_at_300_K_with_vibrations_by_PBEsol_in_Å³_per_atom": "13.12 (and 13.02 without them)", "mean_linear_thermal_expansion_at_300_K_in_the_full_quasi-harmonic_approximation_by_PBEsol_in_10⁻⁶/K": 8.1, "share_of_the_positive_part_of_the_expansion_at_300_K_that_modes_with_a_negative_Grüneisen_parameter_cancel_by_PBEsol_in_%": 0}, "notes_on_the_results": {"notes": ["Thermal expansion, quasi-harmonic to first order, in the DFT code with PBEsol, after relaxing the crystal again in that method, to 13.02 Å³ per atom. There it has lost its moments, so these are the phonons of another electronic state. The phonons are frozen waves at 2 special wavevectors, in supercells of up to 16 atoms, with the crystal pulled and pushed by up to 0.8%. The wavevectors were chosen by the learned potentials PET-OMAD and PET-MAD, which give 10.1 and 8.9 × 10⁻⁶/K for the mean coefficient, on structures that the potentials relaxed and DFT didn't. In our tests such a set typically missed a denser one's mean coefficient by 1%, and one time in ten by 4%.", "At 300 K the mean linear coefficient is 7.8 × 10⁻⁶/K. The mean coefficient is 4.2 at 100 K, 7.0 at 200 K, 8.2 at 400 K, 8.3 at 500 K, 8.5 at 700 K, 8.7 at 1000 K and 8.8 at 1300 K, and averages 8.4 from 300 to 1000 K. The modes and the stiffness are kept as at 0 K, so a real crystal's coefficient usually rises further when hot.", "At 300 K the coefficient is the mean Grüneisen parameter, 1.54, times the heat capacity, 3.03 J/(K cm³), over three times the bulk modulus, 197.9 GPa by Reuss's bound, all at the volume that zero-point motion gives at 0 K. The first two multiply to the thermal pressure coefficient, by which the pressure rises at fixed volume: 4.66 MPa/K. The full quasi-harmonic approximation, which lets the crystal soften as it swells and here, as a simplification, takes each frequency as a straight line in the strain, gives 8.1 × 10⁻⁶/K, which is no surer.", "The lowest third of the modes, at 151 cm⁻¹ on average and with 62% of their kinetic energy on V, have a Grüneisen parameter of 1.41, and add 2.4 × 10⁻⁶/K to the mean coefficient. For the middle third (212 cm⁻¹, 91% on V) those are 1.63 and 2.7, and for the highest (261 cm⁻¹, 73% on V) 1.75 and 2.7. In our test, a finer set of wavevectors typically moved such a parameter by under 0.1, but by up to 0.4, and a frequency by up to 6%. The electrons add 0.1 × 10⁻⁶/K to the mean coefficient. No mode at these wavevectors has a negative Grüneisen parameter.", "Zero-point motion changes the static crystal's volume by +0.39%, and warming to 300 K by a further +0.45%, which makes 13.12 Å³ per atom. That takes the bulk modulus from the static crystal's 200.6 GPa to 194.8. The heat capacity at 300 K is 23.8 J/(K·mol of atoms) at constant volume, and 24.1 at constant pressure. Of each, 1.0 is the electrons'.", "The calculated modes' frequencies follow, in cm⁻¹ at the volume of 0 K, with each one's Grüneisen parameter under an even pressure in brackets. At X, which stands for 50.0% of the zone: 2 × 94 (1.58), 2 × 105 (1.40), 2 × 180 (1.74), 2 × 189 (1.35), 2 × 191 (1.69), 2 × 195 (1.91), 2 × 208 (1.84), 2 × 233 (1.41), 2 × 237 (1.38), 2 × 259 (1.75), 2 × 266 (1.97), 2 × 271 (1.87). At M, which stands for 50.0% of the zone: 2 × 114 (1.27), 140 (0.19), 168 (1.60), 179 (1.35), 186 (1.53), 187 (1.50), 2 × 191 (1.30), 196 (1.30), 2 × 206 (2.05), 227 (2.13), 2 × 235 (1.25), 245 (1.94), 2 × 249 (1.62), 250 (1.62), 258 (1.89), 271 (1.42), 274 (1.48), 2 × 277 (1.92).", "In DFT the crystal is stable at the wavevectors that were calculated, near the volume that zero-point motion gives it, and hasn't been tested elsewhere. The electrons are smeared by 0.25 eV, which can hide an instability that comes from states near the Fermi level. The crystal is stable throughout the zone in the learned potentials PET-OMAD, PET-MAD and PET-OMat, on structures that the potentials relaxed and DFT didn't. Left out are defects, melting and other changes of phase, and any anharmonicity beyond the modes' shift with strain. In our test the first-order coefficient in plain PBEsol was 12% too low for Ti, and 14% for Cu."], "on_the_method": {"caveats": ["The crystal is stable throughout the zone in the learned potentials PET-OMAD, PET-MAD and PET-OMat, on structures that the potentials relaxed and DFT didn't. Left out are defects, melting and other changes of phase, and any anharmonicity beyond the modes' shift with strain. In our test the first-order coefficient in plain PBEsol was 12% too low for Ti, and 14% for Cu.", "The wavevectors were chosen by the learned potentials PET-OMAD and PET-MAD, which give 10.1 and 8.9 × 10⁻⁶/K for the mean coefficient, on structures that the potentials relaxed and DFT didn't. In our tests such a set typically missed a denser one's mean coefficient by 1%, and one time in ten by 4%.", "For the middle third (212 cm⁻¹, 91% on V) those are 1.63 and 2.7, and for the highest (261 cm⁻¹, 73% on V) 1.75 and 2.7. In our test, a finer set of wavevectors typically moved such a parameter by under 0.1, but by up to 0.4, and a frequency by up to 6%."]}}, "run_times": {"this_calculation": ["PBEsol single point, 20 runs: from 5 s (8 atoms, 864 k-points) to 55 s (16 atoms, 128 k-points) on 4 vCPUs (Intel Xeon), summing to 9.5 min.", "PBEsol relaxation (8 atoms, 500 k-points, 4 steps): 13 s on 4 vCPUs (Intel Xeon).", "The learned potential PET-OMAD, relaxation, and quasi-harmonic phonons in supercells (8-atom unit cell): 60 s on 4 vCPUs (AMD EPYC).", "The learned potential PET-MAD, relaxation, and quasi-harmonic phonons in supercells (8-atom unit cell): 1.9 min on 4 vCPUs (AMD EPYC).", "The learned potential PET-OMat, relaxation, and quasi-harmonic phonons in supercells (8-atom unit cell): 60 s on 4 vCPUs (AMD EPYC).", "Together these used 54 vCPU-minutes."]}}